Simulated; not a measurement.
{"formula": "LiAgInF5", "space_group": "C2/c", "property": "effective masses", "method": {"name": "r²SCAN without spin–orbit coupling or phonons, as the bare bands' conductivity masses, averaged over each edge's carriers at 300 K", "program": "The DFT code and BoltzTraP2 26.3.1", "known_error": "We have no test on bands as narrow as its holes', whose masses depend strongly on the functional, and whose real carriers often hop as small polarons, while in our tests the electrons' masses of 12 semiconductors were 8% off HSE06's."}, "notes": ["A carrier's mass is the harmonic mean over directions.", "The distance to the next band is the least at one k-point, among the states within 0.1 eV of the edge.", "Spin–orbit coupling on its heavy atoms can change the masses markedly.", "Values are capped at 50 mₑ. A heavier mass is only rough, and the interpolation's noise can make it far too light.", "The remaining notes are on the crystal's structure and ground state.", "r²SCAN puts Cu's and Ag's filled d levels too high, so such a compound's gap is typically 1 to 2 eV too narrow, and can close."], "values": {"electron_mass_mₑ": 0.59, "electron_masses_by_direction_mₑ": {"at 10° from the normal to the bc plane": 0.54, "along b": 0.59, "at 10° from c": 0.63}, "electron_density_of_states_mass_mₑ": 0.58, "effective_density_of_conduction_states_at_300_K_per_cm3": 1.1e+19, "conduction_bottom_at": "Γ", "distance_to_the_next_conduction_band_eV": 2.63, "hole_mass_mₑ": 24, "hole_masses_by_direction_mₑ": {"at 17° from the normal to the bc plane": 9.8, "along b": "over 50", "at 17° from c": "over 50"}, "hole_density_of_states_mass_mₑ": 22, "effective_density_of_valence_states_at_300_K_per_cm3": 2.5e+21, "valence_top_at": "Γ", "distance_to_the_next_valence_band_eV": 0.0}, "structure": {"cell": {"a": 6.747, "b": 9.429, "c": 7.725, "beta": 112.38}, "sites": [["Li", "4e", 0, 0.3135, 0.25], ["Ag", "4e", 0, 0.6492, 0.25], ["In", "4a", 0, 0, 0], ["F", "4e", 0, 0.9115, 0.25], ["F", "8f", 0.1195, 0.1919, 0.1274], ["F", "8f", 0.187, 0.435, 0.4258]], "relaxed_in": "r²SCAN", "starting_structure": "a calculated one from the Alexandria database"}, "ground_state": {"method": "r²SCAN", "program": "dft", "energy_above_hull_meV_per_atom": 25, "magnetic_order": "none"}, "notes_on_the_results": {"notes": ["Holes, whose edge lies at Γ: 9.81 mₑ at 17° from the normal to the bc plane, 56 along b and 210 at 17° from c, with a harmonic mean of 24.1. Their density-of-states mass, with all bands and valleys, is 21.7 mₑ. At the edge's own wavevector, the next band lies 0.14 eV lower. Among the states within 0.1 eV of the edge, that vertical distance falls to zero."]}, "run_times": {"this_property": ["r²SCAN single point with band energies, 5 runs (16 atoms, 45 k-points): from 5 s (bands at 72 k-points) to 20 s (bands at 320 k-points) on 16 vCPUs (AMD EPYC), summing to 65 s.", "BoltzTraP2, band interpolation and Boltzmann transport (16 atoms, 5 bands, 421 irreducible k-points): 6 s on 4 vCPUs (AMD EPYC).", "Together these used 18 vCPU-minutes."]}}